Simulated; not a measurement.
{"material": "amorphous SiO₂/largely crystalline HfO₂ with an oxide layer of Hg, at 3.6×10¹⁴ cations/cm²", "family": "thinner and thicker dipole layers between amorphous silica and largely crystalline hafnia", "design": {"dopant": "Hg", "codopant": null, "share": 50, "cations": 4}, "added_cations_1e14_per_cm2": {"Hg": 3.63}, "method": "Learned potentials made this structure. NEP89 quenched the two films, and PET-MAD relaxed them, and then, with every mass set to 25 u, melted the middle of the stack at 5000 K, held it at 3200 K for 4.5 ps, cooled it to 1400 K in 9 ps and then to 100 K, and relaxed it. r²SCAN at 500 eV (PAW, Γ point, dipole correction) then relaxed it for up to 12 steps, towards 0.12 eV/Å. Atoms tagged 0 stayed where the potentials put them, and those tagged 2 moved as one body. The undoped stacks' and crystalline oxides' values were calculated beforehand in the DFT code, with the same PAW files. A threshold shift is the vacuum step of a blank, which is the same stack with a layer of HfO₂, less this stack's. The blank's layer has as many cations as this one. What HSE06 adds to the blank is taken from a blank with eight. No cell was tested for whether bonds still join the silica to the hafnia.", "check_against_measurements": "At this dose the method failed its check. With La, Al and Y, mean shifts from the blank were 0.165 V off, where predicting no shift gives 0.166, though the three came out in the measured order. From the stack with no layer, which wasn't the check's zero, they were 0.05 V off. The measured values were interpolated or scaled from other doses, and the other elements and quantities are unchecked at this one. No measured shift was compared for Hg.", "limits": "There is no silicon channel, gate metal or fixed charge, and the layer was put at the interface by hand. The potentials have no explicit long-range electrostatics. PET-MAD's energies favour large dipoles more than r²SCAN's do, so it probably exaggerates differences between layers. The slab's free faces can set its gap. The melt's height is fixed by an assumed volume for each oxide, which the added thickness mostly repeats.", "note": "This is one small glass. Its step scatters from glass to glass by 0.6 to 1.2 V, depending on the layer, so only the mean of many is a prediction. A state's shares are as the DFT code divides it among the atoms, and another division would give other shares.", "zero_of_the_shifts": "The blank only adds HfO₂ to HfO₂, which should shift nothing, yet its vacuum step lies 0.21 ± 0.05 V from that of the stack with no layer, for an unknown cause. So the zero of these shifts is unsure by about that much, and those from the blank were mostly more negative than the measured ones.", "threshold_shift_of_all_cells_V": {"mean": -0.625, "standard_error": 0.087, "cells": 96, "mean_from_the_stack_with_no_layer": -0.365}, "r2SCAN": {"vacuum_step_hafnia_less_silica_eV": -1.164, "slab_gap_eV": 0.798, "highest_filled_state_shares": {"Si": 0.01, "O": 0.79, "Hf": 0.03, "Hg": 0.17}, "lowest_empty_state_shares": {"Si": 0.01, "O": 0.68, "Hf": 0.02, "Hg": 0.29}, "threshold_shift_V": -0.437, "largest_force_left_eV_per_angstrom": 0.234, "dopants": {"Hg": {"effective_coordination_number": 3.34, "oxygen_bond_angstrom": 2.259, "share_of_its_oxygens_on_Si": 0.42, "share_of_its_oxygens_on_Hf": 0.83}}, "Si_O_Si_bridges": 44, "oxygens_on_one_Si": 8, "O_O_bonds": 0}, "structure_from_the_learned_potentials": {"cell_angstrom": [10.5, 10.5, 28.0], "elements": "Si Si O O Si O O Si O Si Si Si O O O O Si Si O O O O Si O O O O O Si O Si O O O O O Si O Si O Si O O O O O O O O O Si O Si Si Si Si O Si O O O O O Si Si O O O O O O Si O O O O O O Hf O O O O O Hf O O Hf O Hf O O Hf O O O Hf Hf O Hf Hf O O Hf O O O O Hf Hf O Hf Hf Hf O O O O Hf O O O O O O O Hf O Hf Hf O O Hf O O O O Hf Hf Hf O Hf O O Hg Hg O Hg Hg O O O", "tags": "10011110111001011101001010100101101010011100011111101000111000010011101011221221211222222111112112122221121222212121111222111111212221212121112211111111", "positions_angstrom": [[8.649, 5.546, 13.709], [10.06, 7.42, 6.363], [2.42, 7.739, 7.501], [3.772, 8.015, 9.748], [8.082, 2.353, 11.482], [0.806, 3.356, 9.651], [6.077, 5.594, 10.13], [6.4, 3.985, 6.909], [5.31, 10.38, 10.529], [0.585, 3.559, 14.031], [10.2, 8.282, 14.195], [7.18, 6.887, 6.056], [9.618, 8.591, 7.414], [8.14, 4.392, 19.085], [2.889, 2.609, 8.425], [0.744, 9.671, 10.181], [0.377, 3.596, 11.195], [7.383, 4.808, 9.612], [6.654, 5.325, 5.966], [0.062, 5.181, 11.226], [2.307, 5.9, 5.705], [6.117, 7.909, 5.326], [4.911, 5.057, 11.147], [0.992, 3.598, 6.899], [3.981, 4.225, 10.106], [8.722, 7.001, 5.497], [9.76, 7.703, 10.912], [6.251, 1.048, 8.473], [8.091, 9.01, 7.779], [5.268, 4.147, 12.398], [3.432, 8.661, 8.351], [0.448, 2.117, 14.773], [1.474, 4.467, 15.035], [0.709, 1.144, 8.346], [7.505, 3.515, 10.544], [4.889, 4.062, 7.478], [9.319, 6.169, 10.995], [2.571, 5.163, 8.18], [4.986, 8.916, 5.951], [1.823, 7.498, 11.369], [1.705, 0.232, 9.402], [0.374, 9.006, 12.859], [0.806, 8.001, 5.458], [0.138, 6.085, 7.123], [6.625, 2.439, 6.328], [4.365, 1.243, 12.624], [7.706, 0.956, 10.763], [8.235, 5.829, 12.146], [2.695, 0.735, 10.622], [8.628, 5.822, 9.597], [3.412, 7.772, 11.288], [2.778, 10.134, 8.344], [0.569, 8.527, 11.327], [1.266, 2.675, 8.234], [3.678, 4.028, 8.545], [6.469, 0.862, 6.848], [4.2, 6.438, 11.725], [4.011, 0.194, 11.486], [7.47, 2.352, 12.954], [7.447, 4.266, 8.108], [7.717, 10.283, 6.792], [4.834, 8.659, 7.557], [3.55, 8.438, 5.264], [6.702, 0.192, 9.78], [1.484, 5.181, 6.954], [7.299, 7.582, 7.542], [1.293, 3.407, 12.536], [7.61, 9.438, 9.262], [8.975, 9.247, 14.604], [5.354, 0.035, 5.923], [3.688, 9.17, 12.077], [2.321, 7.546, 5.886], [5.009, 1.142, 18.302], [6.095, 1.033, 15.063], [3.656, 4.429, 22.685], [6.101, 7.923, 22.733], [0.029, 9.93, 17.044], [6.421, 6.171, 20.92], [7.538, 0.924, 21.2], [5.137, 3.622, 15.192], [3.7, 6.168, 20.724], [2.484, 9.8, 17.148], [5.095, 6.557, 16.86], [8.955, 9.671, 20.724], [7.538, 4.422, 21.206], [8.909, 7.924, 22.681], [3.655, 0.924, 22.676], [2.29, 7.92, 21.202], [6.096, 0.919, 22.725], [1.445, 4.418, 17.055], [10.418, 5.575, 17.459], [0.098, 2.877, 17.503], [9.124, 9.72, 18.573], [7.697, 2.384, 17.006], [8.903, 0.926, 22.677], [2.533, 8.002, 19.019], [1.268, 8.147, 17.318], [10.203, 6.171, 22.309], [10.256, 7.958, 18.628], [2.29, 4.423, 21.207], [4.954, 9.669, 22.304], [6.42, 2.674, 20.918], [1.175, 9.672, 20.922], [6.421, 7.934, 17.49], [7.736, 0.852, 19.086], [6.1, 4.418, 22.736], [7.746, 9.612, 17.083], [8.948, 2.677, 20.724], [4.952, 6.17, 22.312], [2.286, 0.923, 21.205], [3.699, 2.679, 20.726], [8.984, 6.24, 18.574], [7.541, 7.921, 21.206], [3.88, 2.791, 18.615], [1.17, 6.171, 20.915], [9.604, 4.232, 13.853], [4.989, 4.404, 18.455], [7.763, 7.985, 19.125], [1.212, 1.057, 17.574], [8.907, 4.429, 22.682], [3.702, 9.669, 20.72], [1.169, 2.672, 20.915], [2.618, 2.6, 17.074], [10.266, 0.926, 18.994], [2.457, 4.45, 19.014], [7.734, 6.414, 17.09], [5.608, 2.418, 13.696], [2.417, 6.318, 17.061], [10.202, 9.671, 22.311], [8.909, 2.541, 18.581], [0.851, 7.919, 22.732], [0.846, 0.923, 22.734], [4.952, 2.672, 22.311], [5.054, 7.93, 18.997], [0.85, 4.419, 22.732], [5.206, 9.503, 16.982], [3.659, 7.922, 22.674], [3.926, 9.709, 18.547], [10.2, 2.672, 22.309], [3.928, 6.212, 18.472], [2.533, 0.933, 19.126], [6.488, 0.701, 16.909], [6.426, 9.67, 20.912], [8.949, 6.174, 20.724], [9.654, 0.622, 14.558], [6.66, 4.432, 16.614], [7.309, 5.437, 14.546], [2.795, 6.875, 14.57], [5.112, 5.789, 14.325], [9.688, 2.517, 11.47], [9.645, 6.8, 13.987], [0.94, 8.055, 15.257]]}, "structure_after_r2SCAN": {"cell_angstrom": [10.5, 10.5, 28.0], "elements": "Si Si O O Si O O Si O Si Si Si O O O O Si Si O O O O Si O O O O O Si O Si O O O O O Si O Si O Si O O O O O O O O O Si O Si Si Si Si O Si O O O O O Si Si O O O O O O Si O O O O O O Hf O O O O O Hf O O Hf O Hf O O Hf O O O Hf Hf O Hf Hf O O Hf O O O O Hf Hf O Hf Hf Hf O O O O Hf O O O O O O O Hf O Hf Hf O O Hf O O O O Hf Hf Hf O Hf O O Hg Hg O Hg Hg O O O", "tags": "10011110111001011101001010100101101010011100011111101000111000010011101011221221211222222111112112122221121222212121111222111111212221212121112211111111", "positions_angstrom": [[8.707, 5.828, 13.791], [10.06, 7.42, 6.363], [2.42, 7.739, 7.501], [3.71, 8.06, 9.778], [8.066, 2.41, 11.491], [0.836, 3.31, 9.722], [6.1, 5.716, 10.044], [6.4, 3.985, 6.909], [5.348, 10.42, 10.55], [0.658, 3.916, 14.16], [10.184, 8.644, 14.159], [7.18, 6.887, 6.056], [9.618, 8.591, 7.414], [8.268, 5.354, 18.932], [2.889, 2.609, 8.425], [0.782, 9.674, 10.13], [0.394, 3.63, 11.26], [7.394, 4.854, 9.592], [6.654, 5.325, 5.966], [0.104, 5.222, 11.243], [2.307, 5.9, 5.705], [6.117, 7.909, 5.326], [4.928, 5.226, 11.059], [0.992, 3.598, 6.899], [3.998, 4.309, 10.095], [8.722, 7.001, 5.497], [9.8, 7.73, 10.889], [6.251, 1.048, 8.473], [8.091, 9.01, 7.779], [5.352, 4.353, 12.305], [3.432, 8.661, 8.351], [0.615, 2.542, 15.105], [1.51, 5.04, 14.97], [0.709, 1.144, 8.346], [7.485, 3.598, 10.58], [4.889, 4.062, 7.478], [9.356, 6.203, 11.007], [2.571, 5.163, 8.18], [4.986, 8.916, 5.951], [1.831, 7.603, 11.541], [1.725, 0.256, 9.386], [0.287, 9.266, 12.757], [0.806, 8.001, 5.458], [0.138, 6.085, 7.123], [6.625, 2.439, 6.328], [4.403, 1.359, 12.582], [7.75, 1.026, 10.724], [8.303, 5.959, 12.212], [2.715, 0.769, 10.613], [8.666, 5.822, 9.621], [3.406, 7.884, 11.327], [2.778, 10.134, 8.344], [0.559, 8.607, 11.316], [1.266, 2.675, 8.234], [3.678, 4.028, 8.545], [6.469, 0.862, 6.848], [4.232, 6.561, 11.739], [4.042, 0.27, 11.468], [7.374, 2.376, 12.943], [7.447, 4.266, 8.108], [7.717, 10.283, 6.792], [4.834, 8.659, 7.557], [3.55, 8.438, 5.264], [6.735, 0.218, 9.78], [1.484, 5.181, 6.954], [7.299, 7.582, 7.542], [1.264, 3.519, 12.669], [7.625, 9.449, 9.27], [9.002, 9.662, 14.562], [5.354, 0.035, 5.923], [3.733, 9.267, 12.118], [2.321, 7.546, 5.886], [5.104, 2.014, 18.427], [5.682, 2.188, 15.396], [3.741, 5.358, 22.586], [6.186, 8.852, 22.634], [0.124, 10.685, 16.918], [6.506, 7.1, 20.822], [7.623, 1.852, 21.102], [4.932, 4.152, 14.948], [3.785, 7.097, 20.626], [2.549, 10.637, 17.053], [5.302, 7.422, 16.684], [9.04, 10.6, 20.625], [7.623, 5.351, 21.108], [8.994, 8.852, 22.583], [3.74, 1.853, 22.577], [2.374, 8.849, 21.104], [6.181, 1.848, 22.627], [1.558, 5.315, 17.031], [10.746, 6.789, 17.428], [0.197, 3.939, 17.493], [9.234, 10.625, 18.485], [7.852, 3.281, 16.894], [8.987, 1.854, 22.578], [2.629, 8.819, 18.893], [1.294, 8.904, 17.278], [10.288, 7.1, 22.211], [10.366, 8.921, 18.69], [2.374, 5.351, 21.108], [5.039, 10.598, 22.206], [6.505, 3.602, 20.82], [1.26, 10.601, 20.824], [6.576, 8.876, 17.345], [7.816, 1.781, 18.978], [6.185, 5.347, 22.638], [7.862, 10.587, 16.972], [9.033, 3.605, 20.626], [5.036, 7.099, 22.214], [2.371, 1.852, 21.106], [3.784, 3.608, 20.627], [9.124, 7.221, 18.483], [7.626, 8.85, 21.108], [3.927, 3.642, 18.552], [1.255, 7.1, 20.817], [9.639, 4.5, 14.005], [5.102, 5.257, 18.29], [7.845, 8.909, 19.008], [1.307, 1.914, 17.338], [8.992, 5.358, 22.584], [3.787, 10.598, 20.621], [1.254, 3.601, 20.816], [2.709, 3.494, 16.984], [10.353, 1.843, 18.745], [2.587, 5.375, 18.903], [8.002, 7.468, 16.909], [5.498, 2.763, 13.491], [2.674, 7.158, 16.876], [10.286, 10.599, 22.213], [9.03, 3.475, 18.502], [0.936, 8.848, 22.634], [0.93, 1.852, 22.635], [5.036, 3.6, 22.213], [5.157, 8.798, 18.836], [0.934, 5.348, 22.634], [5.328, 10.459, 16.941], [3.743, 8.851, 22.576], [3.978, 10.584, 18.453], [10.285, 3.601, 22.211], [4.072, 7.109, 18.381], [2.588, 1.852, 18.983], [6.585, 1.664, 17.097], [6.51, 10.599, 20.814], [9.033, 7.102, 20.625], [9.826, 0.996, 14.646], [6.81, 5.326, 16.776], [7.341, 5.755, 14.62], [2.689, 7.249, 14.504], [5.144, 6.235, 14.517], [9.667, 2.612, 11.585], [9.657, 7.129, 14.046], [0.991, 8.584, 15.169]]}, "run_times": ["melt and quench of 2 cells with the learned potential PET-MAD, 64 runs (152 atoms): 1,968 to 5,319 s each on 4 vCPUs (AMD EPYC, Intel Xeon).", "r²SCAN relaxation, 122 runs (152 atoms): 125 to 1,780 s each on 16 vCPUs (AMD EPYC, Intel Xeon).", "HSE06 single point, 4 runs (152 atoms): 335 to 426 s each on 16 vCPUs (AMD EPYC)."]}